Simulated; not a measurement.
{"subject": "Diffusion of Ga along the coincidence interface of Cu(111) with Ti-terminated TiN(111)", "series": ["Solutes and the host's own atoms diffusing along the coincidence interface of Cu(111) with Ti-terminated TiN(111), in which the moving element changes", "Diffusion of Ga along interfaces of Cu (fcc), in which the liner or cap changes"], "method": "Plane-wave PAW r²SCAN, at a cutoff of 510 eV, with no spin–orbit coupling, zero-point energy, tunnelling or entropy. The periodic cell has 147 sites and one defect, 8.8 Å from its images. Its size is fixed, as are the atoms at its second interface, 14.7 Å away through the Cu and 9.6 Å on the other side. The perfect crystal's cell has 108 sites, and meshes that are about as dense. A learned potential proposed the defect's forms and the hops between them, some of several atoms at once, from 4.5 Å into the Cu, where heights are negative, to 1.0 Å beyond the interface. The guest wasn't tried on the sites of the TiN or inside that, where it may lie lower. An optimiser of ours then relaxed on r²SCAN's forces the forms that might be lowest, and the forms and saddles of the lowest routes, aiming at 0.03 eV/Å, on 6 k-points and with a Gaussian smearing of 0.25 eV. Those runs had no spin. It passed by those of the host's hops that the potential, corrected by the case's DFT results, put about 0.3 eV or more under their route's top. Hops in which atoms pass from site to site in a ring round the cell were left out. Each relaxed hop was traced from end to end, in steps that move no atom by more than about 1 Å, so a short one may have no points but its ends and its top. No frequencies were calculated. Each energy is a single point on 35 k-points, with a search for lower electronic states, extrapolated from a smearing of 0.15 eV. There the program solves a few k-points and interpolates to the rest, and the search's trials take a coarser mesh. The other methods are such single points on r²SCAN's deciding structures, on 35 k-points, scaled to their own volume of Cu: PBEsol (480 eV, lengths × 0.9964) and RPBE (480 eV, lengths × 1.0269). Lengths, charges and moments are r²SCAN's. A route is a chain of hops that carries Ga on without end, at least partly along the named direction, and its migration barrier is its highest point over that defect's lowest form. A guest and its vacancy or extra atom travel together, within about half the cell's width, so routes on which they part are left out. Each activation energy counts from the lowest state in its own cell, so where the interface binds the mover it can have a higher one than the crystal and still carry more. An activation energy adds the cost of forming that defect from the lowest state of Ga in the same cell, with the host's atoms taken from or given to the perfect crystal.", "known_errors": "In random cases without a gap, a second search, twice as hard and on another potential, changed the easiest direction's value by 0.03 eV on average (2% of the mean value), and by over 0.1 eV in 4 of 32, and the other direction's by 0.02 eV on average (1% of the mean value), and by over 0.1 eV in 3 of 32. In tests, mostly of metals' grain boundaries, a new search in a cell of about twice the area changed the easiest direction's value by 0.15 eV on average (8% of the mean value), and by over 0.1 eV in 7 of 12, and the other direction's by 0.13 eV on average (6% of the mean value), and by over 0.1 eV in 3 of 11. One ordered boundary or interface at 0 K isn't a real one, which is more disordered and has many routes.", "lab_check": "This sort missed its lab check, of activation energies along wires' interfaces. Differences between liners or caps were off by 0.39 eV, or 128% of their measured size. Real liners and caps are often amorphous, and ours are crystals.", "clean_interface": {"method": "r²SCAN", "surface_cells_of_wire_and_partner": [4, 3], "angle_between_their_shortest_lattice_vectors_deg": 30.0, "wire_strain_percent": 0, "partner_principal_strains_percent": [-2.4, -2.4], "wire_thickness_A": 14.7, "partner_thickness_A": 9.6, "wire_atoms_in_a_full_layer": 12, "wire_atoms_added_at_the_interface": 0, "wires_outer_layers": [{"atoms": 12, "spacing_from_the_partners_first_layer_A": 2.27}], "pairs_across_the_interface": {"Cu-N": {"shortest_A": 3.52}, "Cu-Ti": {"shortest_A": 2.5, "within_3.5_A": {"pairs_per_nm2": 54.2, "mean_A": 2.87}}}, "work_of_separation_J_m2": 3.65, "work_of_parting_one_layer_within_the_wire_J_m2": 3.0, "found_by": "learned potentials' searches over translations and the number of the wire's atoms, with the lowest forms relaxed in r²SCAN. The orientation and termination were chosen, and the interface was kept sharp."}, "doubts": ["Some of these results are doubtful; see the notes after them."], "in_the_perfect_crystal": [{"defect": "Ga on a site", "searched": {"PET-MAD": {"starts": 5, "forms": 1}, "r²SCAN": {"forms": 1}}, "forms": [{"form": "A", "Ga": {"neighbours_A": {"Cu": [2.55, 2.55, 2.55, 2.55, 2.55, 2.55, 2.55, 2.55, 2.55, 2.55, 2.55, 2.55]}, "next_atom_beyond_those_A": 3.59, "Voronoi_volume_A3": 11.7, "from_the_nearest_Cu_site_A": 0.0, "Bader_charge_e": 0.27}, "over_the_lowest_form_eV": {"r²SCAN": 0.0}}], "lowest_form_over_the_lowest_state_of_Ga_here_eV": {"r²SCAN": 0.0, "PBEsol": 0.0, "RPBE": 0.0}}, {"defect": "Ga in place of Cu, with one Cu vacancy", "searched": {"PET-MAD": {"starts": 20, "forms": 8, "paths": 22}, "r²SCAN": {"forms": 4, "paths": 2, "further_tops_looked_at": 4}}, "forms": [{"form": "A", "Ga": {"neighbours_A": {"Cu": [2.5, 2.5, 2.51, 2.51, 2.53, 2.54, 2.58, 2.58, 2.58, 2.58, 2.61]}, "next_atom_beyond_those_A": 3.5, "Voronoi_volume_A3": 12.6, "from_the_nearest_Cu_site_A": 0.08, "Bader_charge_e": 0.27}, "emptiest_Cu_site_before_it_was_emptied": {"neighbours_A": {"Cu": [2.53, 2.53, 2.53, 2.53, 2.53, 2.53, 2.53, 2.53, 2.53, 2.53, 2.53, 2.53]}, "next_atom_beyond_those_A": 3.58, "Voronoi_volume_A3": 11.4}, "nearest_atom_to_that_site_now_A": 2.45, "Ga_to_that_A": 2.45, "over_the_lowest_form_eV": {"r²SCAN": 0.0}}, {"form": "B", "Ga": {"neighbours_A": {"Cu": [2.54, 2.55, 2.55, 2.55, 2.55, 2.55, 2.55, 2.55, 2.55, 2.55, 2.56, 2.56]}, "next_atom_beyond_those_A": 3.57, "Voronoi_volume_A3": 11.7, "from_the_nearest_Cu_site_A": 0.02, "Bader_charge_e": 0.27}, "emptiest_Cu_site_before_it_was_emptied": {"neighbours_A": {"Cu": [2.53, 2.53, 2.53, 2.53, 2.53, 2.53, 2.53, 2.53, 2.53, 2.53, 2.53, 2.53]}, "next_atom_beyond_those_A": 3.58, "Voronoi_volume_A3": 11.4}, "nearest_atom_to_that_site_now_A": 2.48, "Ga_to_that_A": 4.37, "over_the_lowest_form_eV": {"r²SCAN": 0.13}}], "lowest_form_over_the_lowest_state_of_Ga_here_eV": {"r²SCAN": 1.04, "PBEsol": 1.13, "RPBE": 0.9}, "main_hops": [{"hop": 1, "between_forms": ["A", "A"], "atoms_that_move_A": [["Ga", 2.37]], "Ga_at_the_top": {"neighbours_A": {"Cu": [2.34, 2.34, 2.34, 2.34, 2.74, 2.74, 2.75, 2.75]}, "next_atom_beyond_those_A": 3.32, "Voronoi_volume_A3": 14.6, "Bader_charge_e": 0.36}, "top_over_its_two_ends_eV": {"r²SCAN": [0.57, 0.57]}, "top_over_the_lowest_form_eV": {"r²SCAN": 0.57}}, {"hop": 2, "between_forms": ["A", "B"], "atoms_that_move_A": [["Cu", 2.46]], "Cu_at_the_top": {"neighbours_A": {"Cu": [2.33, 2.34, 2.34, 2.34, 2.71, 2.72, 2.72, 2.74]}, "next_atom_beyond_those_A": 3.26, "Voronoi_volume_A3": 14.4, "Bader_charge_e": 0.08}, "top_over_its_two_ends_eV": {"r²SCAN": [0.83, 0.7]}, "top_over_the_lowest_form_eV": {"r²SCAN": 0.83}}], "lowest_route_in_any_direction": {"hops_in_a_repeat": 7, "repeat_A": 2.53, "highest_hop": 2, "migration_barrier_eV": {"r²SCAN": 0.83, "PBEsol": 0.84, "RPBE": 0.71}}}, {"defect": "Ga as an interstitial, or on a site beside an interstitial Cu atom", "not_calculated": "The learned potential put this defect's forms, and any routes that it found, over 1 eV above another's."}], "at_the_interface": [{"defect": "Ga on a site", "searched": {"PET-MAD": {"starts": 20, "forms": 4}, "r²SCAN": {"forms": 2}}, "forms": [{"form": "A", "Ga": {"height_A": -1.08, "neighbours_A": {"Cu": [2.41, 2.41, 2.41, 2.61, 2.61, 2.61, 2.68, 2.68, 2.68], "Ti": [2.77, 2.77, 2.77]}, "next_atom_beyond_those_A": 3.64, "Voronoi_volume_A3": 12.5, "from_the_nearest_Cu_site_A": 0.02, "Bader_charge_e": -0.23}, "over_the_lowest_form_eV": {"r²SCAN": 0.0}}], "lowest_form_over_the_lowest_state_of_Ga_here_eV": {"r²SCAN": 0.0, "PBEsol": 0.0, "RPBE": 0.0}}, {"defect": "Ga in place of Cu, with one Cu vacancy", "searched": {"PET-MAD": {"starts": 96, "forms": 65, "paths": 149}, "r²SCAN": {"forms": 12, "paths": 6, "further_tops_looked_at": 8}}, "forms": [{"form": "A", "Ga": {"height_A": -1.06, "neighbours_A": {"Cu": [2.48, 2.48, 2.5, 2.53, 2.54, 2.59, 2.71, 2.87], "Ti": [2.68, 2.69, 3.06]}, "next_atom_beyond_those_A": 3.44, "Voronoi_volume_A3": 14.0, "from_the_nearest_Cu_site_A": 0.49, "Bader_charge_e": -0.24}, "emptiest_Cu_site_before_it_was_emptied": {"height_A": -1.16, "neighbours_A": {"Cu": [2.4, 2.49, 2.53, 2.53, 2.54, 2.54, 2.54, 2.59, 2.66], "Ti": [2.5]}, "next_atom_beyond_those_A": 3.12, "Voronoi_volume_A3": 12.5}, "nearest_atom_to_that_site_now_A": 1.92, "Ga_to_that_A": 1.92, "over_the_lowest_form_eV": {"r²SCAN": 0.0}}, {"form": "B", "Ga": {"height_A": -1.08, "neighbours_A": {"Cu": [2.49, 2.49, 2.49, 2.52, 2.52, 2.6, 2.74, 2.85], "Ti": [2.6, 2.79]}, "next_atom_beyond_those_A": 3.29, "Voronoi_volume_A3": 14.1, "from_the_nearest_Cu_site_A": 0.55, "Bader_charge_e": -0.21}, "emptiest_Cu_site_before_it_was_emptied": {"height_A": -1.16, "neighbours_A": {"Cu": [2.4, 2.49, 2.53, 2.53, 2.54, 2.54, 2.54, 2.59, 2.66], "Ti": [2.5]}, "next_atom_beyond_those_A": 3.12, "Voronoi_volume_A3": 12.5}, "nearest_atom_to_that_site_now_A": 1.95, "Ga_to_that_A": 2.22, "over_the_lowest_form_eV": {"r²SCAN": 0.08}}, {"form": "C", "Ga": {"height_A": -1.08, "neighbours_A": {"Cu": [2.47, 2.48, 2.51, 2.53, 2.57, 2.62, 2.66, 2.82], "Ti": [2.6, 2.79]}, "next_atom_beyond_those_A": 3.22, "Voronoi_volume_A3": 13.9, "from_the_nearest_Cu_site_A": 0.49, "Bader_charge_e": -0.21}, "emptiest_Cu_site_before_it_was_emptied": {"height_A": -1.16, "neighbours_A": {"Cu": [2.4, 2.49, 2.53, 2.53, 2.54, 2.54, 2.54, 2.59, 2.66], "Ti": [2.5]}, "next_atom_beyond_those_A": 3.12, "Voronoi_volume_A3": 12.5}, "nearest_atom_to_that_site_now_A": 1.96, "Ga_to_that_A": 2.29, "over_the_lowest_form_eV": {"r²SCAN": 0.1}}, {"form": "D", "Ga": {"height_A": -1.12, "neighbours_A": {"Cu": [2.42, 2.49, 2.49, 2.53, 2.56, 2.61, 2.62, 2.7], "Ti": [2.62, 2.84, 3.05]}, "next_atom_beyond_those_A": 3.45, "Voronoi_volume_A3": 13.5, "from_the_nearest_Cu_site_A": 0.37, "Bader_charge_e": -0.18}, "emptiest_Cu_site_before_it_was_emptied": {"height_A": -1.16, "neighbours_A": {"Cu": [2.4, 2.49, 2.53, 2.53, 2.54, 2.54, 2.54, 2.59, 2.66], "Ti": [2.5]}, "next_atom_beyond_those_A": 3.12, "Voronoi_volume_A3": 12.5}, "nearest_atom_to_that_site_now_A": 1.95, "Ga_to_that_A": 2.74, "over_the_lowest_form_eV": {"r²SCAN": 0.17}}, {"form": "E", "Ga": {"height_A": -1.23, "neighbours_A": {"Cu": [2.44, 2.45, 2.49, 2.53, 2.56, 2.57, 2.61, 2.67, 2.73], "Ti": [2.53]}, "next_atom_beyond_those_A": 3.29, "Voronoi_volume_A3": 12.9, "from_the_nearest_Cu_site_A": 0.23, "Bader_charge_e": -0.06}, "emptiest_Cu_site_before_it_was_emptied": {"height_A": -1.16, "neighbours_A": {"Cu": [2.4, 2.49, 2.53, 2.53, 2.54, 2.54, 2.54, 2.59, 2.66], "Ti": [2.5]}, "next_atom_beyond_those_A": 3.12, "Voronoi_volume_A3": 12.5}, "nearest_atom_to_that_site_now_A": 2.0, "Ga_to_that_A": 4.93, "over_the_lowest_form_eV": {"r²SCAN": 0.47}}], "main_hops": [{"hop": 1, "between_forms": ["one that isn't listed", "D"], "atoms_that_move_A": [["Cu", 2.62]], "Cu_at_the_top": {"height_A": -1.06, "neighbours_A": {"Cu": [2.34, 2.34, 2.37, 2.76, 2.8], "Ti": [2.55, 2.66]}, "next_atom_beyond_those_A": 3.14, "Voronoi_volume_A3": 15.2, "Bader_charge_e": -0.39}, "top_over_the_lowest_form_eV": {"r²SCAN": 0.8}}, {"hop": 2, "between_forms": ["E", "D"], "atoms_that_move_A": [["Ga", 2.58], ["Cu", 2.42]], "Ga_at_the_top": {"height_A": -1.14, "neighbours_A": {"Cu": [2.33, 2.43, 2.43, 2.51, 2.65, 2.76, 2.79], "Ti": [2.57, 2.95]}, "next_atom_beyond_those_A": 3.12, "Voronoi_volume_A3": 13.8, "Bader_charge_e": -0.15}, "top": "A saddle that converged only to 0.10 eV/Å.", "top_over_its_two_ends_eV": {"r²SCAN": [0.34, 0.64]}, "top_over_the_lowest_form_eV": {"r²SCAN": 0.82}}], "lowest_route_along_[-101]": {"hops_in_a_repeat": 10, "repeat_A": {"[-101]": 2.53, "[1-21]": 4.38}, "highest_hop": 2, "migration_barrier_eV": {"r²SCAN": 0.82, "PBEsol": 0.8, "RPBE": 0.65}}, "lowest_route_along_[1-21]": {"hops_in_a_repeat": 10, "repeat_A": {"[-101]": 2.53, "[1-21]": 4.38}, "highest_hop": 2, "migration_barrier_eV": {"r²SCAN": 0.82, "PBEsol": 0.8, "RPBE": 0.65}}}, {"defect": "Ga as an interstitial, or on a site beside an interstitial Cu atom", "searched": {"PET-MAD": {"starts": 111, "forms": 27, "paths": 264}, "r²SCAN": {"forms": 1}}, "forms": [{"form": "A", "Ga": {"height_A": -0.87, "neighbours_A": {"Cu": [2.26, 2.34, 2.49, 2.51, 2.56, 2.57, 2.68], "Ti": [2.6, 2.64, 2.74]}, "next_atom_beyond_those_A": 2.9, "Voronoi_volume_A3": 12.2, "from_the_nearest_Cu_site_A": 0.26}, "Cu_atom_farthest_off_a_site": {"height_A": -3.89, "neighbours_A": {"Cu": [2.12, 2.22, 2.23, 2.26, 2.26, 2.53, 2.54, 2.55, 2.63, 2.71]}, "next_atom_beyond_those_A": 3.4, "Voronoi_volume_A3": 10.1, "from_the_nearest_Cu_site_A": 1.08}, "Ga_to_that_A": 3.66, "host_atoms_well_off_their_sites": 2, "over_the_lowest_form_eV": {"r²SCAN": 0.0}}], "main_hops": [], "lowest_route_along_[-101]": "None was finished.", "lowest_route_along_[1-21]": "None was finished."}], "result": {"in the perfect crystal": {"carried_in_r²SCAN_by": "Ga in place of Cu, with one Cu vacancy", "activation_energy_eV": {"r²SCAN": 1.87, "PBEsol": 1.97, "RPBE": 1.61}}, "along [-101]": {"carried_in_r²SCAN_by": "Ga in place of Cu, with one Cu vacancy", "activation_energy_eV": {"r²SCAN": 1.55, "PBEsol": 1.66, "RPBE": 1.37}}, "along [1-21]": {"carried_in_r²SCAN_by": "Ga in place of Cu, with one Cu vacancy", "activation_energy_eV": {"r²SCAN": 1.55, "PBEsol": 1.66, "RPBE": 1.37}}, "segregation_energy_eV_negative_if_bound": {"r²SCAN": -0.31, "PBEsol": -0.29, "RPBE": -0.28}, "easiest_top_over_the_lowest_state_in_the_perfect_crystal_eV": {"r²SCAN": 1.24, "PBEsol": 1.37, "RPBE": 1.09}, "easiest_direction_less_the_perfect_crystal_eV": {"r²SCAN": -0.32, "PBEsol": -0.31, "RPBE": -0.24}, "agreement": "The methods agree on the sign. In r²SCAN, PBEsol and RPBE the activation energy is lower along the interface. They span 0.08 eV, or 25% of the largest.", "with_the_segregation_energy_counted": {"about": "That difference plus the segregation energy is the change in the activation energy of the flux of Ga, while it's dilute and in equilibrium with the perfect crystal. A strongly bound one soon fills its sites, and then gains less.", "easiest_direction_less_the_perfect_crystal_eV": {"r²SCAN": -0.63, "PBEsol": -0.6, "RPBE": -0.53}, "agreement": "The methods agree on the sign. In r²SCAN, PBEsol and RPBE that flux has a lower activation energy along the interface. They span 0.10 eV, or 16% of the largest."}, "log10_rates": {"about": "The common logarithm of (kT/h) exp(−E/kT), per second, with that activation energy as E. The prefactor is assumed, and entropies and correlation are left out, so it may be off by a few powers of ten.", "at_100_C": {"easiest direction": {"r²SCAN": -8.0, "PBEsol": -9.5, "RPBE": -5.6, "spread": 3.9}, "perfect crystal": {"r²SCAN": -12.4, "PBEsol": -13.7, "RPBE": -8.9, "spread": 4.8}}, "at_400_C": {"easiest direction": {"r²SCAN": 1.5, "PBEsol": 0.7, "RPBE": 2.9, "spread": 2.2}, "perfect crystal": {"r²SCAN": -0.9, "PBEsol": -1.6, "RPBE": 1.1, "spread": 2.7}}}}, "structures": {"of": "Ga in place of Cu, with one Cu vacancy, at the interface, relaxed in r²SCAN", "cell_A": [[7.5849, 4.3791, 0.0], [-7.5849, 4.3791, 0.0], [0.0, 0.0, 24.2582]], "interface_at_z_A": 12.13, "symbols": "N N N Ti Ti Ti N N N Ti Ti Ti N N N Ti Ti Ti Cu Cu Cu Cu Cu Cu Cu Cu Cu Cu Cu Cu Ti Ti Ti N N N Ti Ti Ti N N N Ti Ti Ti Ti Ti Ti N N N Ti Ti Ti N N N Ti Ti Ti Ti Ti Ti N N N Ti Ti Ti N N N Ti Ti Ti Cu Cu Cu Cu Cu Cu Cu Cu Cu Cu Cu Cu Cu Cu Cu Cu Cu Cu Cu Cu Cu Cu Cu Cu Cu Cu Cu Cu Cu Cu Cu Cu Cu Cu Cu Cu Cu Cu Cu Cu Cu Cu Cu Cu Cu Cu Cu Cu Cu Cu Cu Cu Cu Cu Cu Cu Cu Cu Cu Cu Cu Cu Cu Cu Cu Cu Cu Cu Cu Cu Ga", "lowest_form_A": [[-1.7, 2.94, 19.38], [0.83, 1.48, 19.42], [3.36, 0.02, 19.42], [2.54, 1.51, 20.56], [-2.52, 4.37, 20.56], [-0.04, 2.94, 20.56], [-4.22, 7.32, 19.38], [-1.7, 5.86, 19.42], [0.83, 4.4, 19.42], [0.01, 5.89, 20.56], [-5.05, 8.75, 20.56], [-2.57, 7.32, 20.56], [0.83, 7.32, 19.38], [3.36, 5.86, 19.42], [5.89, 4.4, 19.42], [5.06, 5.89, 20.56], [0.01, 8.75, 20.56], [2.49, 7.32, 20.56], [0.97, 2.94, 22.84], [2.03, 0.63, 22.84], [4.56, 0.86, 22.84], [-1.7, 2.94, 22.77], [-1.56, 7.32, 22.84], [-0.5, 5.01, 22.84], [2.03, 5.24, 22.84], [-4.22, 7.32, 22.77], [3.5, 7.32, 22.84], [4.56, 5.01, 22.84], [7.08, 5.24, 22.84], [0.83, 7.32, 22.77], [2.52, 1.52, 13.26], [-2.52, 4.38, 13.26], [-0.03, 2.98, 13.31], [-0.86, 1.49, 14.4], [1.65, 0.05, 14.4], [1.67, 2.96, 14.43], [3.36, 0.04, 15.64], [-1.7, 2.96, 15.66], [0.82, 1.49, 15.63], [-0.01, 0.03, 16.9], [-0.01, 2.95, 16.91], [2.51, 1.49, 16.91], [1.67, 2.94, 18.18], [-0.85, 1.48, 18.18], [1.68, 0.03, 18.18], [-0.02, 5.92, 13.26], [-5.05, 8.76, 13.26], [-2.56, 7.34, 13.26], [-3.38, 5.86, 14.41], [-0.86, 4.43, 14.43], [-0.86, 7.36, 14.4], [0.83, 4.42, 15.64], [-4.23, 7.33, 15.65], [-1.7, 5.87, 15.64], [-2.54, 4.41, 16.91], [-2.54, 7.33, 16.91], [-0.01, 5.88, 16.91], [-0.86, 7.32, 18.18], [-3.38, 5.86, 18.18], [-0.85, 4.41, 18.18], [5.03, 5.9, 13.3], [-0.02, 8.81, 13.1], [2.48, 7.35, 13.26], [1.67, 5.87, 14.4], [4.2, 4.42, 14.43], [4.18, 7.34, 14.43], [5.89, 4.42, 15.62], [0.82, 7.34, 15.62], [3.35, 5.88, 15.64], [2.52, 4.41, 16.91], [2.51, 7.33, 16.91], [5.04, 5.87, 16.91], [4.2, 7.32, 18.18], [1.68, 5.86, 18.18], [4.21, 4.41, 18.18], [2.15, 2.13, 0.66], [3.39, -0.03, 0.66], [0.83, -0.04, 0.66], [-0.39, 2.18, 0.66], [3.42, 1.38, 2.73], [2.15, 3.56, 2.73], [-0.38, 3.57, 2.73], [0.89, 1.38, 2.73], [-0.35, 0.6, 4.8], [-1.61, 2.79, 4.79], [0.91, 2.79, 4.8], [2.18, 0.6, 4.81], [0.94, -0.17, 6.89], [-0.32, 2.01, 6.87], [2.19, 2.02, 6.86], [3.48, -0.18, 6.86], [-0.28, 3.4, 8.93], [0.96, 1.22, 8.97], [3.44, 1.26, 8.91], [2.23, 3.44, 8.93], [1.1, 2.59, 11.06], [2.25, 0.37, 11.02], [-0.38, 6.52, 0.66], [0.86, 4.35, 0.66], [-1.69, 4.34, 0.66], [-2.92, 6.56, 0.66], [0.89, 5.76, 2.73], [-0.38, 7.94, 2.73], [-2.91, 7.95, 2.73], [-1.64, 5.76, 2.72], [-2.88, 4.98, 4.79], [-4.15, 7.17, 4.8], [-1.62, 7.17, 4.8], [-0.35, 4.99, 4.79], [-1.58, 4.21, 6.85], [-2.86, 6.39, 6.86], [-0.32, 6.41, 6.85], [0.94, 4.21, 6.86], [-2.82, 7.78, 8.94], [-1.55, 5.63, 8.9], [0.93, 5.65, 8.91], [-0.29, 7.84, 8.97], [-1.42, 7.0, 11.02], [-0.3, 4.73, 11.02], [-2.87, 5.01, 10.91], [-4.09, 7.11, 11.06], [4.68, 6.51, 0.65], [5.92, 4.35, 0.66], [3.36, 4.34, 0.66], [2.14, 6.56, 0.66], [5.95, 5.76, 2.73], [4.68, 7.94, 2.72], [2.15, 7.95, 2.73], [3.42, 5.76, 2.72], [2.18, 4.98, 4.79], [0.92, 7.18, 4.8], [3.44, 7.17, 4.79], [4.71, 4.98, 4.8], [3.47, 4.2, 6.86], [2.21, 6.39, 6.86], [4.74, 6.4, 6.86], [6.0, 4.2, 6.88], [2.24, 7.78, 8.94], [3.52, 5.62, 8.91], [6.02, 5.61, 8.94], [4.78, 7.82, 8.93], [3.68, 7.01, 11.03], [4.84, 4.74, 11.04], [2.21, 4.98, 10.91], [1.0, 7.06, 11.05], [-1.43, 2.53, 11.07]], "top_of_the_easiest_route_A": [[-1.7, 2.94, 19.38], [0.83, 1.48, 19.42], [3.36, 0.02, 19.42], [2.54, 1.51, 20.56], [-2.52, 4.37, 20.56], [-0.04, 2.94, 20.56], [-4.22, 7.32, 19.38], [-1.7, 5.86, 19.42], [0.83, 4.4, 19.42], [0.01, 5.89, 20.56], [-5.05, 8.75, 20.56], [-2.57, 7.32, 20.56], [0.83, 7.32, 19.38], [3.36, 5.86, 19.42], [5.89, 4.4, 19.42], [5.06, 5.89, 20.56], [0.01, 8.75, 20.56], [2.49, 7.32, 20.56], [0.97, 2.94, 22.84], [2.03, 0.63, 22.84], [4.56, 0.86, 22.84], [-1.7, 2.94, 22.77], [-1.56, 7.32, 22.84], [-0.5, 5.01, 22.84], [2.03, 5.24, 22.84], [-4.22, 7.32, 22.77], [3.5, 7.32, 22.84], [4.56, 5.01, 22.84], [7.08, 5.24, 22.84], [0.83, 7.32, 22.77], [2.58, 1.47, 13.27], [-2.5, 4.39, 13.24], [-0.0, 2.85, 13.27], [-0.84, 1.44, 14.45], [1.7, 0.01, 14.43], [1.7, 2.92, 14.41], [3.38, 0.0, 15.64], [-1.68, 2.93, 15.64], [0.86, 1.47, 15.65], [-0.0, 0.01, 16.92], [-0.0, 2.93, 16.91], [2.53, 1.48, 16.91], [1.68, 2.94, 18.19], [-0.85, 1.47, 18.18], [1.68, 0.02, 18.19], [0.05, 5.82, 13.25], [-5.04, 8.75, 13.27], [-2.53, 7.31, 13.15], [-3.34, 5.86, 14.41], [-0.82, 4.37, 14.4], [-0.84, 7.29, 14.4], [0.85, 4.38, 15.64], [-4.2, 7.31, 15.63], [-1.68, 5.85, 15.62], [-2.52, 4.39, 16.91], [-2.53, 7.31, 16.9], [0.0, 5.85, 16.91], [-0.85, 7.31, 18.18], [-3.37, 5.85, 18.18], [-0.85, 4.4, 18.18], [5.08, 5.87, 13.26], [0.02, 8.74, 13.3], [2.51, 7.3, 13.28], [1.7, 5.83, 14.44], [4.23, 4.39, 14.4], [4.22, 7.31, 14.41], [5.9, 4.38, 15.63], [0.85, 7.3, 15.65], [3.38, 5.85, 15.64], [2.53, 4.39, 16.91], [2.53, 7.31, 16.92], [5.06, 5.85, 16.91], [4.2, 7.32, 18.19], [1.68, 5.85, 18.18], [4.21, 4.4, 18.18], [2.05, 2.21, 0.66], [3.3, 0.04, 0.66], [0.74, 0.03, 0.66], [-0.49, 2.26, 0.66], [3.24, 1.52, 2.72], [1.98, 3.71, 2.73], [-0.55, 3.72, 2.72], [0.71, 1.52, 2.73], [-0.6, 0.8, 4.81], [-1.86, 3.0, 4.77], [0.66, 3.01, 4.78], [1.92, 0.81, 4.8], [0.6, 0.1, 6.91], [-0.66, 2.29, 6.84], [1.86, 2.3, 6.86], [3.13, 0.1, 6.86], [-0.72, 3.79, 8.85], [0.52, 1.61, 8.94], [3.05, 1.59, 8.91], [1.85, 3.81, 8.93], [1.64, 1.02, 11.01], [-0.81, 0.87, 11.07], [-1.84, 3.09, 11.04], [-0.47, 6.59, 0.67], [0.77, 4.42, 0.66], [-1.79, 4.41, 0.65], [-3.02, 6.64, 0.66], [0.73, 5.9, 2.74], [-0.55, 8.08, 2.74], [-3.07, 8.09, 2.74], [-1.82, 5.9, 2.72], [-3.14, 5.19, 4.77], [-4.4, 7.38, 4.79], [-1.86, 7.37, 4.82], [-0.6, 5.2, 4.78], [-1.92, 4.48, 6.8], [-3.2, 6.67, 6.84], [-0.64, 6.67, 6.9], [0.62, 4.5, 6.85], [-3.22, 8.1, 8.97], [-2.01, 5.94, 8.85], [0.56, 5.97, 9.04], [-0.71, 8.12, 9.07], [-1.16, 6.22, 11.06], [-3.38, 5.46, 11.02], [-4.64, 7.5, 11.05], [4.58, 6.59, 0.67], [5.83, 4.42, 0.67], [3.27, 4.41, 0.66], [2.04, 6.64, 0.66], [5.78, 5.89, 2.73], [4.5, 8.09, 2.72], [1.98, 8.1, 2.74], [3.25, 5.9, 2.73], [1.94, 5.2, 4.81], [0.67, 7.38, 4.83], [3.19, 7.38, 4.8], [4.47, 5.18, 4.81], [3.15, 4.48, 6.88], [1.88, 6.67, 6.9], [4.42, 6.67, 6.85], [5.68, 4.46, 6.91], [1.85, 8.16, 8.97], [3.14, 5.99, 8.92], [5.62, 5.95, 8.94], [4.4, 8.18, 8.88], [3.34, 7.64, 10.98], [4.37, 5.11, 10.99], [2.06, 5.62, 11.08], [0.75, 7.59, 11.12], [0.42, 3.97, 10.99]]}, "notes_on_the_results": {"doubts": ["For Ga as an interstitial, or on a site beside an interstitial Cu atom, at the interface: in this narrow cell its displaced atoms can form a row that closes on its own image, which is no lone defect. Such forms were set aside, with the hops whose proposed paths pass them, though one such form lies 2.17 eV lower in r²SCAN, at the relaxations' settings. "]}, "run_times": ["search for forms and paths on the learned potential PET-MAD, 23 runs (107 to 148 atoms): 2 to 2,228 s each on 8 vCPUs (AMD EPYC, Intel Xeon).", "search for forms and paths on the learned potential PET-MAD, 3 runs (146 to 148 atoms): 704 to 1,670 s each on 16 vCPUs (AMD EPYC, Intel Xeon).", "force constants on the learned potential PET-MAD, from which DFT's optimiser starts, 16 runs (146 to 148 atoms): 53 to 362 s each on 8 vCPUs (AMD EPYC, Intel Xeon).", "r²SCAN relaxations of forms, paths and saddles in the DFT code, 21 runs (146 to 148 atoms): 16 to 163 s each on one H100.", "r²SCAN single point, with a search for lower electronic states, in the DFT code, 15 runs (107 to 148 atoms): 36 to 60 s each on one H100.", "PBEsol stresses of the perfect crystal, for its lattice, in the DFT code (1 atoms): 4 s on 16 vCPUs (AMD EPYC).", "PBEsol single point, with a search for lower electronic states, in the DFT code, 9 runs (107 to 148 atoms): 22 to 37 s each on one H100.", "RPBE stresses of the perfect crystal, for its lattice, in the DFT code (1 atoms): 5 s on 16 vCPUs (AMD EPYC).", "RPBE single point, with a search for lower electronic states, in the DFT code, 9 runs (107 to 148 atoms): 24 to 32 s each on one H100.", "r²SCAN single point, with a search for lower electronic states, in the DFT code (147 atoms): 46 s on one H200.", "PBEsol single point, with a search for lower electronic states, in the DFT code (147 atoms): 26 s on one H200.", "RPBE single point, with a search for lower electronic states, in the DFT code (147 atoms): 28 s on one H200.", "r²SCAN relaxations of forms, paths and saddles in the DFT code, 7 runs (107 to 108 atoms): 190 to 528 s each on 8 vCPUs (AMD EPYC 9755)."]}